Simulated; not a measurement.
{"formula": "V2O3(SeO4)2", "space_group": "C2/c", "property": "point defect", "of": {"defect": "interstitial Li"}, "method": {"name": "r²SCAN supercell at one k-point, searched from several starting structures in PBEsol, corrected for its size, and set against HSE06's band edges", "program": "VASP 6.6.1, with our DFT code for the band edges and the permittivity, and pydefect 0.10.1 for the correction"}, "notes": ["Charges from +1 to −1 were calculated, in a supercell of 90 atoms whose images lie 9.8 Å apart. There, at one mean-value k-point, away from Γ, VASP relaxed six defect structures with PBEsol, and then, with r²SCAN, the best at each charge that the defect held. A relaxation stops, often at its first step in the second functional, once it is predicted to gain under 4 meV more in the first or 8 meV in the second, and that gain is counted. One that runs out of steps may have up to 50 meV left. The size correction (after Kumagai and Oba) uses a static permittivity of 7.6 to 17.9 by axis.", "By these energies the crystal can't form from O₂ at 1000 K and 1 bar (−1.10 eV for O), so, of the growths that its competing phases allow, the one that needs the least of that gas is taken, whether or not it is the best. These energies put the crystal 24 meV per atom above its competing phases of other formulas, which is within the functional's error, so it is taken as level with them, which narrows the chemical potentials' range or fixes them. From its element at 0 K, whatever else that would form, it costs 4.36 eV less.", "Only its likeliest places were calculated, so a lower one may have been missed. Only the nearest neighbours are listed, so longer bonds may be left out. In such a compound of V, HSE06's gap may be too wide as well as too narrow, and the levels' depths err with it. The edges' error also passes into the formation energies of charged states, and of those with a shallow or localised carrier.", "The remaining notes are on the crystal's structure and ground state.", "In our tests on thirteen oxides of pentavalent V, the gap in r²SCAN was from 13% narrower than the measured one to 30% wider, and more often wider."], "structure": {"cell": {"a": 15.398, "b": 5.567, "c": 9.815, "beta": 111.54}, "sites": [["V", "8f", 0.1214, 0.0863, 0.2933], ["Se", "8f", 0.1467, 0.3647, 0.5995], ["O", "4e", 0, 0.1123, 0.25], ["O", "8f", 0.0909, 0.4059, 0.1254], ["O", "8f", 0.0956, 0.1095, 0.6181], ["O", "8f", 0.1474, 0.3634, 0.4306], ["O", "8f", 0.1514, 0.1157, 0.9113], ["O", "8f", 0.2445, 0.151, 0.2805]], "relaxed_in": "r²SCAN", "starting_structure": "a calculated one from the Materials Project"}, "values": {"host_band_gap_eV": 3.74, "stable_charges": [1, 0], "transition_levels": [{"charges": "+1/0", "above_valence_band_eV": 2.9, "below_conduction_band_eV": 0.83}], "formation_energy_with_fermi_level_at_valence_band_top_eV": {"+1": -1.83, "0": 1.08}, "formation_energy_with_fermi_level_in_mid_gap_eV": 0.04, "growth_for_these_energies": {"chemical_potentials_from_elements_at_0_K_eV": {"Li": -4.36}, "in_equilibrium_with": ["the phases into which the crystal would decompose, in its place", "solid V₂O₃(SeO₃)₂ from the Materials Project", "solid V₂O₅ from the Materials Project", "solid Li₂SeO₄ from the Materials Project"]}, "unpaired_electrons": {"+1": 0, "0": 1}, "capture_of_a_carrier": {"charge_before": 0, "captures": "hole", "zero_phonon_line_eV": 2.9, "relaxation_energy_eV": 0.53, "mean_phonon_energy_meV": 97, "huang_rhys_factor": 5.5, "classical_barrier_to_nonradiative_capture_eV": 2.65, "emission_peak_if_radiative_eV": 2.37, "emission_width_at_300_K_eV": 0.55}}, "ground_state": {"method": "r²SCAN", "program": "our DFT code", "energy_above_hull_meV_per_atom": 28, "magnetic_order": "none"}, "notes_on_the_results": {"notes": ["Aligned by the mean electrostatic potential, HSE06's valence-band top lies 0.77 eV below r²SCAN's, and its conduction-band bottom 0.55 eV above r²SCAN's, whose gap is 2.41 eV with the supercell's settings. Unless it is said below, a deep level stays put while those edges move, so its depth changes by that edge's shift.", "At a charge of +1, it has 5 O at 2.01 to 2.25 Å. At a charge of 0, with one unpaired electron and 55% of the atoms' spin on one V, it has 5 O at 1.99 to 2.27 Å.", "At a charge of 0 the defect can capture a hole from the valence-band top, which frees 2.90 eV. The atoms then move, by 1.3 amu^½ Å in mass-weighted distance, and give 0.53 eV to phonons, so the emission peaks at 2.37 eV. Of that relaxation, 0.24 eV is the correction for the cell's size, mostly for the ions' polarisation beyond it. The motion and its forces are only those within the cell. By the forces that set off that motion, the phonons' mean energy is 97 meV, and so the Huang–Rhys factor is 5.5. That makes the band 0.54 eV wide at half its height in the cold, and 0.55 eV at 300 K. The two states' parabolas cross 2.6 eV up, which is the classical barrier to capture without light. Any error in HSE06's gap passes into these energies. Stiff modes rule the phonons' mean energy, so the Huang–Rhys factor is a lower bound. The hole is taken from its band's edge, though by this method it first traps itself in this crystal, by 0.67 eV, which would lower the zero-phonon line by as much. In our tests in GaN, this method's emission peaks were 0.15 to 0.9 eV too low.", "With the Fermi level less than 1.83 eV above the valence-band top its energy is below zero, so it would form until it had pushed the Fermi level back."], "on_the_method": {"known_error": "This sort of defect wasn't checked systematically, but donors' levels deeper than 0.1 eV were 0.4 eV from measured ones on average, and anion vacancies' 0.6 eV; formation energies were 0.5 eV off for Schottky and Frenkel pairs, nearly all in halides, and a like calculation of neutral oxygen vacancies was 0.8 eV off."}}, "run_times": {"this_property": ["Our DFT code, r²SCAN single point (30 atoms, 30 k-points): 16 s on 4 vCPUs (Intel Xeon Platinum 8488C).", "Our DFT code, HSE06 single point with band energies (30 atoms, 30 k-points, bands at 2 k-points): 4.3 min on 16 vCPUs (AMD EPYC).", "Our DFT code, r²SCAN single point with band energies (30 atoms, 60 k-points, bands at 4 k-points): 10 s on 16 vCPUs (AMD EPYC).", "Our DFT code, r²SCAN DFPT Γ-point phonons, permittivity and Born charges with their ground state (30 atoms, 36 k-points, further k-points of its own for the field's response): 6 s on one H100 GPU.", "pydefect, finite-size charge corrections, 8 runs: 2 to 3 s each on 4 vCPUs, summing to 20 s.", "Its runs, timed or not, include those on the perfect crystal, and any on an element, but not those behind its hull of competing phases."]}}